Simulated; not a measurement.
{"formula": "V2FePt3", "space_group": "Cmmm", "property": "orbital make-up of the electronic states", "method": {"name": "r²SCAN, with Löwdin's projections of the states", "program": "our DFT code", "known_error": "In our tests on 61 crystals, our DFT code and VASP agreed within 0.05 eV on a centre and 1 point on a share nine times in ten, but another choice of orbitals often changes a share by 10 to 60% of itself, and typically moves a centre by 0.1 eV, or by 0.3 for an early metal's d and 0.7 for a metal's p."}, "notes": ["Our DFT code projects the states on free atoms' orbitals, made orthogonal by Löwdin's method, and our own script averages over energy, so counts and shares are approximate.", "A shell's centre is the mean energy of the middle 80% of its filled states, over all its element's atoms, and its marks are the means around their 10% and 90% points. Its count includes its share of the bonds, so a formally empty shell has one too.", "Energies are from the Fermi level, and states are counted down to −12 eV, or −17 for V 3d. A shell may have gaps between its marks, so its centre is a mean and needn't be a level. Weight in a distant band can pull a mark far out, and the centre too.", "Densities of states are of both spins, and are converged to about 5%, except beside narrow peaks and in dips. Those at the Fermi level are averaged over about 0.1 eV, so beside a steep edge they take in its tail.", "The rest of the states lies in shells that aren't named, such as most elements' outer s, or in no orbital, as between the atoms. Most metals' empty p shells aren't projected on, so their neighbours' counts and shares take in part of that weight.", "These states are calculated without spin–orbit coupling, which would split Pt 5d.", "The remaining notes are on the crystal's structure and ground state.", "r²SCAN puts the magnetic metals Cr, Fe and Co too low in energy beside many of their compounds, so one that has been made can seem unstable, most of all where that element is among its competing phases.", "r²SCAN can give a metal moments that are too large, or that the real one lacks, and can choose the wrong order.", "r²SCAN's large moments on V made several metals' volumes over 5% too large in our tests."], "values": {"filled_shells": {"V 3d": {"electrons_per_atom": 3.8, "centre_eV": -1.91, "lower_mark_eV": -5.3, "upper_mark_eV": -0.3}, "Fe 3d": {"electrons_per_atom": 6.5, "centre_eV": -3.46, "lower_mark_eV": -5.6, "upper_mark_eV": -1.0}, "Pt 5d": {"electrons_per_atom": 8.9, "centre_eV": -4.12, "lower_mark_eV": -6.1, "upper_mark_eV": -1.8}}, "states_at_the_fermi_level_per_eV_per_atom": 0.59, "mean_states_per_eV_per_atom_in_ranges_from_the_fermi_level": {"−1.5 to 0 eV": 0.88, "−0.3 to 0 eV": 0.83, "0 to 0.3 eV": 0.44, "0 to 1.5 eV": 0.9}, "shares_at_the_fermi_level_percent": {"V 3d": 56, "Pt 5d": 20, "Fe 3d": 10, "the rest": 13}, "states_at_the_fermi_level_per_eV_per_atom_of_its_element": {"V 3d": 1.0, "Fe 3d": 0.35, "Pt 5d": 0.24}}, "structure": {"cell": {"a": 3.859, "b": 11.538, "c": 3.834}, "sites": [["V", "4i", 0, 0.3348, 0], ["Fe", "2a", 0, 0, 0], ["Pt", "2c", 0.5, 0, 0.5], ["Pt", "4j", 0, 0.1657, 0.5]], "relaxed_in": "r²SCAN", "starting_structure": "a calculated one from the Alexandria database"}, "ground_state": {"method": "r²SCAN", "program": "our DFT code", "energy_above_hull_meV_per_atom": 29, "magnetic_order": "antiferromagnetic"}, "notes_on_the_results": {"notes": ["Within 1.5 eV of the Fermi level the density of states, per eV and atom and averaged over about 0.1 eV, is highest (1.47) at +1.05 eV. Within 1.5 eV of the Fermi level it is lowest (0.43) at +0.20 eV."]}, "run_times": {"this_property": ["Our DFT code, r²SCAN single point with density of states (12 atoms, 243 k-points, 1,734-point k-mesh for the density of states, spin-polarised): 52 s on 16 vCPUs (AMD EPYC)."]}}